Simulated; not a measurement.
{"material": "amorphous Hf₃₁Al₃₀La₂₀Ti₁₉ oxide", "family": "amorphous high-κ oxides", "design": {"base": "Hf", "second": "La", "second_percent": 20, "third": "Al", "third_percent": 30, "fourth": "Ti", "fourth_percent": 19, "nitrogen": 0}, "nominal_atomic_percent": {"Al": 10.91, "Hf": 11.27, "La": 7.27, "O": 63.64, "Ti": 6.91}, "method": "One cell of this glass, which learned potentials quenched from the melt and DFT then relaxed. One cell's values scatter about the glass's. Springs kept the hot anions from pairing. So fast a quench leaves more disorder than a real glass has, and the composition may really crystallise or unmix. VASP then calculated the cells in r²SCAN+rVV10 at one k-point, without spin. A cell counts as relaxed if no force is over 0.15 eV/Å. A learned potential proposes how the ions follow a strain or a field, and directions in which it slides are pinned. That can leave one cell's modulus a fifth too high. The moduli are Voigt's averages, an upper bound. Neighbours are counted within 1.32 times the cation's usual distance to its three nearest anions, and their means are over the cations. The mean bond length averages each kind of bond's median. The formation energy is from the elements' crystals and molecules, whose runs had their own cutoff and k-meshes, with no correction. The electrons' responses are plain r²SCAN's. The spectrum is of independent electrons on a finer mesh, with the empty bands raised by HSE06's shift. Tauc's line is fitted where α is 30,000 to 200,000 per cm, and no gap is given where it ends well below the cells' lowest transitions. The index is at 633 nm, from ε∞ in a finite field, with that spectrum's dispersion.", "check_against_measurements": {"summary": "Against measurements on dense films and bulk glasses of oxides and oxynitrides, this method's mean error, and its root-mean-square error in a change, were: density 1% low and 5% (45 cases); Young's modulus 18% low and 21% (29 cases); index 1% high and 3% (34 cases); dielectric constant κ 3% low and 37% (76 cases); Tauc gap 13% low and 23% (31 cases, and 1 with no value). Over amorphous materials of all sorts, they were 1% high and 2% for 50 bond lengths, and 1% high and 13% for 53 coordination numbers. No formation energy or thermal conductivity was compared.", "properties": {"density": {"bar": "met", "least_change_taken_as_resolved": "12%"}, "Young's modulus": {"bar": "missed, with an error in a change of 21% (23% among films), against a bar of 11% and 64% for predicting no change", "least_change_taken_as_resolved": "26%"}, "refractive index": {"bar": "missed, with an error in a change of 4.1% among films, against a bar of 3.5% and 19% for predicting no change", "least_change_taken_as_resolved": "7%"}, "dielectric constant κ": {"bar": "missed, with an error in a change of 37% (45% among films), against a bar of 15% and 90% for predicting no change", "least_change_taken_as_resolved": "57%"}, "Tauc gap": {"bar": "missed, with an error in a change of 23%, against a bar of 9% and 39% for predicting no change", "least_change_taken_as_resolved": "26%"}, "mean bond length": {"bar": "missed, with an error in a change of 2.7% among films, against a bar of 2% and 22% for predicting no change", "least_change_taken_as_resolved": "4%"}, "mean coordination number": {"bar": "missed, with an error in a change of 13% (15% among films), against a bar of 10% and 69% for predicting no change", "least_change_taken_as_resolved": "17%"}}}, "atoms_in_the_cell": {"Al": 11, "Hf": 11, "La": 7, "O": 63, "Ti": 7}, "density_g_per_cm3": 6.006, "youngs_modulus_gpa": 112.654, "mean_coordination": 5.833, "mean_bond_length_angstrom": 2.119, "formation_energy_ev_per_atom": -3.543, "static_dielectric_constant": 18.399, "refractive_index": 1.998, "tauc_gap_ev": 5.053, "bulk_modulus_gpa": 103.853, "shear_modulus_gpa": 42.698, "electronic_dielectric_constant": 3.872, "hse06_gap_between_levels_at_gamma_ev": 4.425, "failures": [], "structure_from_the_learned_potential": {"cubic_cell_side_angstrom": 10.812, "positions_angstrom": {"Al": [[1.849, 2.134, 3.709], [0.669, 2.825, 0.003], [9.908, 7.028, 3.197], [9.289, 1.312, 1.341], [3.711, 5.81, 2.521], [5.509, 1.817, 8.132], [1.707, 6.446, 4.98], [10.587, 4.152, 2.388], [6.495, 6.264, 1.423], [4.542, 2.755, 5.359], [9.032, 8.433, 5.658]], "Hf": [[9.549, 1.077, 4.669], [3.701, 5.868, 10.318], [6.912, 0.047, 6.298], [2.631, 0.613, 9.139], [0.213, 6.323, 10.557], [6.267, 4.807, 9.09], [4.068, 2.76, 0.419], [0.512, 10.114, 0.403], [3.504, 0.006, 2.348], [3.367, 10.788, 6.088], [0.983, 9.671, 4.209]], "La": [[5.763, 8.288, 8.148], [5.889, 8.481, 3.88], [8.965, 2.477, 8.211], [7.435, 4.926, 4.344], [6.591, 0.308, 10.705], [1.737, 3.841, 7.843], [1.478, 8.36, 8.01]], "O": [[0.102, 2.904, 9.188], [2.319, 2.444, 10.257], [2.806, 10.452, 0.245], [5.784, 6.107, 10.652], [6.102, 3.192, 0.003], [0.184, 1.265, 0.668], [1.502, 9.665, 2.168], [6.524, 3.219, 7.913], [2.636, 1.567, 7.406], [4.205, 4.107, 9.488], [1.151, 8.198, 10.57], [2.603, 1.863, 2.144], [8.512, 7.467, 4.24], [5.361, 6.382, 2.756], [10.036, 7.146, 1.443], [0.794, 3.511, 3.659], [9.904, 9.767, 4.981], [6.658, 0.449, 8.294], [9.953, 7.651, 6.952], [3.824, 4.535, 1.291], [3.046, 5.796, 4.093], [5.29, 10.745, 3.464], [4.7, 6.131, 8.065], [9.381, 7.306, 9.747], [1.621, 9.693, 6.167], [7.092, 8.905, 9.991], [9.292, 9.904, 0.497], [8.925, 3.038, 4.479], [5.757, 3.022, 4.096], [9.483, 3.109, 1.552], [9.615, 0.465, 2.808], [7.317, 6.32, 8.146], [0.868, 10.454, 9.223], [0.805, 0.888, 4.383], [7.423, 4.838, 1.882], [5.704, 6.563, 5.471], [7.511, 8.956, 6.357], [10.775, 2.773, 6.415], [3.228, 1.815, 4.758], [4.371, 8.997, 1.776], [0.616, 4.504, 0.821], [4.596, 1.369, 9.571], [8.466, 1.702, 10.472], [9.841, 5.3, 3.488], [3.458, 9.923, 8.053], [8.976, 4.99, 6.362], [5.116, 9.66, 6.026], [4.005, 4.142, 6.255], [7.47, 1.591, 1.85], [2.737, 7.086, 6.321], [3.034, 9.985, 4.172], [3.885, 7.952, 9.93], [0.605, 7.547, 4.098], [2.849, 6.777, 1.279], [4.982, 1.267, 1.486], [1.945, 5.93, 9.425], [8.743, 0.836, 6.596], [7.36, 7.777, 1.625], [10.501, 5.416, 8.705], [7.425, 0.652, 4.428], [5.17, 1.452, 6.42], [0.91, 5.207, 5.907], [8.167, 4.419, 9.902]], "Ti": [[10.354, 4.087, 5.326], [3.061, 8.527, 0.594], [9.166, 6.25, 7.857], [7.81, 3.484, 0.591], [8.478, 8.283, 0.227], [6.265, 1.443, 3.175], [4.228, 5.952, 6.249]]}}, "structure_relaxed_by_dft": {"cubic_cell_side_angstrom": 10.815, "positions_angstrom": {"Al": [[1.851, 2.145, 3.709], [0.692, 2.818, 0.006], [9.909, 7.032, 3.195], [9.303, 1.286, 1.363], [3.721, 5.817, 2.528], [5.506, 1.805, 8.141], [1.71, 6.469, 4.988], [10.568, 4.147, 2.399], [6.498, 6.27, 1.424], [4.555, 2.759, 5.354], [9.035, 8.447, 5.668]], "Hf": [[9.539, 1.066, 4.664], [3.695, 5.871, 10.325], [6.898, 0.057, 6.297], [2.637, 0.625, 9.146], [0.187, 6.316, 10.556], [6.256, 4.81, 9.096], [4.085, 2.76, 0.431], [0.498, 10.107, 0.406], [3.502, 10.812, 2.33], [3.353, 10.799, 6.087], [0.966, 9.699, 4.191]], "La": [[5.756, 8.288, 8.122], [5.968, 8.49, 3.883], [8.994, 2.508, 8.211], [7.432, 4.909, 4.323], [6.618, 0.301, 10.7], [1.753, 3.858, 7.844], [1.462, 8.387, 8.019]], "O": [[0.134, 2.907, 9.191], [2.335, 2.438, 10.27], [2.783, 10.45, 0.239], [5.779, 6.105, 10.66], [6.118, 3.206, 0.031], [0.188, 1.267, 0.671], [1.509, 9.656, 2.158], [6.541, 3.197, 7.954], [2.652, 1.585, 7.413], [4.216, 4.101, 9.502], [1.14, 8.189, 10.573], [2.616, 1.865, 2.145], [8.519, 7.496, 4.236], [5.377, 6.378, 2.77], [10.045, 7.144, 1.441], [0.792, 3.521, 3.662], [9.91, 9.793, 5.028], [6.626, 0.41, 8.295], [9.96, 7.647, 6.947], [3.824, 4.54, 1.303], [3.049, 5.818, 4.1], [5.269, 10.741, 3.475], [4.694, 6.117, 8.083], [9.367, 7.307, 9.742], [1.618, 9.695, 6.154], [7.063, 8.895, 9.995], [9.266, 9.918, 0.459], [8.931, 3.031, 4.47], [5.787, 3.006, 4.102], [9.449, 3.078, 1.622], [9.676, 0.379, 2.801], [7.311, 6.317, 8.143], [0.868, 10.458, 9.233], [0.796, 0.914, 4.393], [7.447, 4.857, 1.878], [5.706, 6.592, 5.487], [7.505, 8.966, 6.347], [10.779, 2.788, 6.428], [3.221, 1.842, 4.772], [4.394, 9.018, 1.733], [0.572, 4.489, 0.82], [4.6, 1.374, 9.586], [8.484, 1.74, 10.481], [9.833, 5.308, 3.499], [3.45, 9.933, 8.05], [8.962, 4.981, 6.355], [5.109, 9.677, 6.011], [4.035, 4.149, 6.251], [7.499, 1.474, 1.86], [2.737, 7.089, 6.342], [3.004, 10.039, 4.163], [3.85, 7.943, 9.894], [0.602, 7.563, 4.1], [2.876, 6.792, 1.283], [4.997, 1.25, 1.48], [1.925, 5.891, 9.454], [8.708, 0.885, 6.579], [7.362, 7.783, 1.631], [10.486, 5.409, 8.694], [7.432, 0.588, 4.399], [5.182, 1.465, 6.42], [0.909, 5.221, 5.899], [8.179, 4.45, 9.908]], "Ti": [[10.36, 4.094, 5.33], [3.067, 8.533, 0.576], [9.157, 6.244, 7.842], [7.837, 3.491, 0.575], [8.459, 8.288, 0.208], [6.27, 1.409, 3.166], [4.234, 5.961, 6.258]]}}, "run_times": ["melt and quench on the learned potential PET-MAD-S 1.6 (with VASP's single points, to correct its pressure), 6 runs (99 to 102 atoms): 4,678 to 15,203 s each on 4 vCPUs (AMD EPYC, Intel Xeon).", "r²SCAN+rVV10 relaxation in VASP, 6 runs (99 to 102 atoms): 921 to 4,287 s each on 16 vCPUs (AMD EPYC, Intel Xeon).", "r²SCAN response to a field in VASP, 4 runs (99 to 102 atoms): 1,393 to 4,029 s each on 16 vCPUs (AMD EPYC, Intel Xeon).", "r²SCAN+rVV10 force constants in VASP, 4 runs (99 to 102 atoms): 957 to 3,859 s each on 16 vCPUs (AMD EPYC, Intel Xeon).", "r²SCAN+rVV10 elastic constants in VASP, 6 runs (99 to 102 atoms): 1,382 to 5,071 s each on 16 vCPUs (AMD EPYC, Intel Xeon).", "HSE06 levels in VASP, 4 runs (99 to 102 atoms): 281 to 685 s each on 16 vCPUs (AMD EPYC, Intel Xeon).", "r²SCAN optical spectrum in VASP, 4 runs (99 to 102 atoms): 674 to 1,563 s each on 16 vCPUs (AMD EPYC, Intel Xeon)."]}